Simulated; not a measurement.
{"formula": "PdAu2Sb6", "space_group": "P-31m", "property": "Mössbauer parameters", "of": {"nucleus": "121Sb"}, "method": {"name": "r²SCAN+rVV10", "program": "dft", "known_error": "In our tests its isomer shifts missed 16 measured ones by 0.5 mm/s on average, and its quadrupole couplings missed 83 measured ones of various elements, three of them Sb's, by 10% in the median."}, "notes": ["The parameters are for atoms at rest. Velocities are for the γ ray of 37.13 keV. The coupling is eQVzz, for the ground level's tabulated quadrupole moment Q of −543 mb (Stone, IAEA, INDC(NDS)-0833, 2021).", "The isomer shift is against InSb, from the density at the nucleus by a straight line that is fitted to the measured shifts of 16 sites. In our tests that line put InSb itself at +0.47 mm/s, and not at zero. How well it ranks similar crystals hasn't been tested.", "Spin–orbit coupling is left out, which can move the gradients at and beside Au and Sb. In our tests it moved some heavy elements' by next to nothing, and Bi's in Bi₂Se₃ by over half.", "Where the asymmetry is near 1, the signs and Vzz's axis say little."], "values": {"sites": {"Sb": {"isomer_shift_mm_per_s": -1.94, "quadrupole_coupling_mm_per_s": -1.88, "Vzz_1e21_V_per_m2": 4.29, "asymmetry": 0.94, "Vzz_axis": "at 84° to its shortest bond (to Pd)"}}}, "structure": {"cell": {"a": 7, "c": 5.388}, "sites": [["Pd", "1a", 0, 0, 0], ["Au", "2d", "1/3", "2/3", 0.5], ["Sb", "6k", 0.3574, 0, 0.2027]], "relaxed_in": "r²SCAN+rVV10", "starting_structure": "a calculated one from the Alexandria database"}, "ground_state": {"method": "r²SCAN+rVV10", "program": "dft", "energy_above_hull_meV_per_atom": 68, "magnetic_order": "none"}, "notes_on_the_results": {"notes": ["By Löwdin's projections, Sb's valence shell holds 1.80 s and 3.30 p electrons, of which the p orbital along the axis of Vzz holds 1.05 electrons, and the two across it 1.13 each on average. These counts move charge from anions to cations, so they compare only between sites with like neighbours, and to about 0.03 electron. In our tests an imbalance of under 0.2 electron followed the gradient poorly. In a few test crystals an s electron was worth about −19 mm/s of shift, and a p electron +1."]}, "run_times": {"this_property": ["r²SCAN+rVV10 single point with electric field gradients, 2 runs (9 atoms): 9 s (972 k-points) and 20 s (2,160 k-points) on 16 vCPUs (AMD EPYC).", "r²SCAN+rVV10 single point (9 atoms, 441 k-points): 30 s on 4 vCPUs (AMD EPYC).", "Together these used 9.7 vCPU-minutes."]}}